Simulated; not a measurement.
{"formula": "Mg3ZnO4", "space_group": "Cm", "property": "point defect", "of": {"defect": "interstitial Mg"}, "method": {"name": "DD-RSH-CAM supercell at one k-point, with the atoms held where r²SCAN left them after a search in PBEsol, and corrected for its size", "program": "VASP 6.6.1, with our DFT code for the band gap and the permittivities, and pydefect 0.10.1 for the correction", "known_error": "This sort of defect wasn't checked systematically, but donors' levels deeper than 0.1 eV were 0.4 eV from measured ones on average, and anion vacancies' 0.2 eV."}, "notes": ["Charges from +2 to 0 were calculated, in a supercell of 72 atoms whose images lie 9.8 Å apart. There, at one mean-value k-point, away from Γ, VASP relaxed five defect structures with PBEsol, and then, with r²SCAN, the best at each charge that the defect held. A relaxation stops, often at its first step in the second functional, once it is predicted to gain under 4 meV more in the first or 8 meV in the second, and that gain is counted. One that runs out of steps may have up to 50 meV left. The size correction (after Kumagai and Oba) uses a static permittivity of 5.9 to 7.2 by axis.", "Only its likeliest places were calculated, so a lower one may have been missed.", "The remaining notes are on the crystal's structure and ground state.", "The gap in r²SCAN is typically 20 to 30% too narrow, by our tests."], "caution": "Some of these results are doubtful; see the notes after them.", "values": {"stable_charges": null, "transition_levels": null}, "structure": {"cell": {"a": 11.656, "b": 3.274, "c": 5.655, "beta": 119}, "sites": [["Mg", "2a", 0, 0, 0], ["Mg", "2a", 0.2488, 0, 0.915], ["Mg", "2a", 0.498, 0, 0.5028], ["Zn", "2a", 0.7461, 0, 0.4172], ["O", "2a", 0.0554, 0, 0.723], ["O", "2a", 0.3032, 0, 0.3046], ["O", "2a", 0.5503, 0, 0.2197], ["O", "2a", 0.8053, 0, 0.8086]], "relaxed_in": "r²SCAN", "starting_structure": "an ordered model of a disordered alloy, made by putting other elements into a structure from the Materials Project or the Crystallography Open Database and relaxing it with the learned potential PET-OMat"}, "ground_state": {"method": "r²SCAN", "program": "our DFT code", "energy_above_hull_meV_per_atom": 82, "magnetic_order": "none"}, "notes_on_the_results": {"notes": ["VASP then ran DD-RSH-CAM on two of the defect's structures and on the perfect cell, with the atoms held. Those are the states that were stable in r²SCAN or might become so, and the hybrid hasn't tested any other charge. The valence-band top is the perfect cell's highest level, moved by r²SCAN's step from its k-point to the true top, and the gap of 6.4 eV is DD-RSH-CAM's by our DFT code. DD-RSH-CAM's share of exact exchange falls from 100% at short range to 32% at long range, which is the inverse of the crystal's electronic permittivity, and is half way between at 0.4 Å.", "Its levels in DD-RSH-CAM aren't settled, since at a charge of +1 a carrier has a wide orbital, which in so small a cell gains up to 0.6 eV too much by exchange with itself.", "Counting from the valence-band top, the study from r²SCAN's energies, in HSE06's gap of 4.3 eV, has (+2/+1) not settled; (+1/0) not settled. Not all of that study's levels are settled.", "These further numbers aren't settled. By DD-RSH-CAM's own states, at +2 and +1, (+2/+1) lies 0.94 eV below the conduction-band bottom. The energy of so spread an electron depends on the cell. At its one k-point, the perfect crystal's lowest empty level lies 0.69 eV above the conduction-band bottom, and the electron gains up to 0.60 eV by exchange with itself.", "The remaining notes are on the crystal's structure and ground state.", "Another structure of this formula, one from the Materials Project in space group Pm-3m, lies 60 meV per atom below the crystal."]}, "run_times": {"this_property": ["Our DFT code, r²SCAN DFPT permittivity and Born charges with their ground state (8 atoms, 96 k-points, further k-points of its own for the field's response): 8 s on 16 vCPUs (AMD EPYC).", "Our DFT code, RPA@r²SCAN dielectric matrix at one q-point with its ground state (8 atoms, 6 k-points, 847 empty bands, 150 eV screening cutoff): 17 s on 4 vCPUs (AMD EPYC).", "Our DFT code, DD-RSH-CAM single point (8 atoms, 48 k-points): 21 s on 16 vCPUs (AMD EPYC).", "Our DFT code, r²SCAN single point (8 atoms, 96 k-points): 5 s on 4 vCPUs (AMD EPYC).", "Our DFT code, HSE06 single point (8 atoms, 48 k-points): 14 s on 16 vCPUs (AMD EPYC).", "Our DFT code, r²SCAN single point with band energies (8 atoms, 225 k-points, bands at 4 k-points): 7 s on 4 vCPUs (AMD EPYC).", "Our DFT code, r²SCAN DFPT Γ-point phonons, permittivity and Born charges with their ground state (8 atoms, 96 k-points, further k-points of its own for the field's response): 18 s on 16 vCPUs (Intel Xeon).", "pydefect, finite-size charge corrections, 6 runs: 2 to 3 s each on 4 vCPUs, summing to 16 s.", "Its runs, timed or not, include those on the perfect crystal, and the semilocal search for the defect's structures."]}}